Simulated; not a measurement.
{"formula": "C15H14BrMnN2O3S", "space_group": "P-1", "property": "band gap", "method": {"name": "HSE06, without phonons or spin–orbit coupling, but for the values that name the coupling", "program": "dft", "known_error": ""}, "notes": ["Coordinates of k are in the reciprocal axes of the conventional cell."], "structure": {"cell": {"a": 6.482, "b": 7.658, "c": 16.648, "alpha": 84.52, "beta": 87.72, "gamma": 71.76}, "sites": [["N", "2i", 0.0153, 0.3677, 0.3594], ["N", "2i", 0.2698, 0.4259, 0.2361], ["H", "2i", 0.0515, 0.7022, 0.2244], ["H", "2i", 0.0232, 0.8017, 0.5405], ["H", "2i", 0.0516, 0.4723, 0.8033], ["H", "2i", 0.1969, 0.9447, 0.9505], ["H", "2i", 0.2298, 0.3305, 0.1261], ["H", "2i", 0.2292, 0.1764, 0.6737], ["H", "2i", 0.3015, 0.5574, 0.4754], ["H", "2i", 0.371, 0.5213, 0.3375], ["H", "2i", 0.3232, 0.4459, 0.8911], ["H", "2i", 0.4083, 0.2337, 0.5418], ["H", "2i", 0.4219, 0.6323, 0.2437], ["H", "2i", 0.3999, 0.156, 0.9971], ["H", "2i", 0.5023, 0.2992, 0.1519], ["H", "2i", 0.4146, 0.598, 0.7267], ["Mn", "2i", 0.2493, 0.1737, 0.3015], ["C", "2i", 0.0497, 0.5605, 0.2403], ["C", "2i", 0.0458, 0.4598, 0.6778], ["C", "2i", 0.0769, 0.6625, 0.5692], ["C", "2i", 0.1979, 0.9819, 0.356], ["C", "2i", 0.1945, 0.3134, 0.6432], ["C", "2i", 0.2327, 0.5242, 0.5329], ["C", "2i", 0.2717, 0.8346, 0.9957], ["C", "2i", 0.2914, 0.3457, 0.57], ["C", "2i", 0.3383, 0.3965, 0.1498], ["C", "2i", 0.3443, 0.5632, 0.097], ["C", "2i", 0.4223, 0.5, 0.2752], ["C", "2i", 0.4358, 0.0252, 0.2361], ["C", "2i", 0.4571, 0.1539, 0.3702], ["C", "2i", 0.4799, 0.7785, 0.0238], ["C", "2i", 0.4792, 0.3761, 0.9188], ["O", "2i", 0.1661, 0.8566, 0.3927], ["O", "2i", 0.4055, 0.8754, 0.5831], ["O", "2i", 0.4472, 0.0721, 0.8059], ["S", "2i", 0.1267, 0.6978, 0.0394], ["Br", "2i", 0.0439, 0.8423, 0.7932]], "relaxed_in": "r²SCAN+rVV10", "starting_structure": "a measured one from the Crystallography Open Database"}, "values": {"band_gap_eV": 3.66, "gap_type": "direct", "valence_top_at": "zone-boundary point k = (0, 0.5, 0)", "conduction_bottom_at": "zone-boundary point k = (0, 0.5, 0)", "least_direct_gap_eV": 3.66, "band_gap_with_spin_orbit_eV": 3.64}, "ground_state": {"method": "r²SCAN+rVV10", "program": "dft", "energy_above_hull_meV_per_atom": 259, "band_gap_eV": 2.81, "magnetic_order": "none"}, "notes_on_the_results": {"notes": ["The gap with spin–orbit coupling is HSE06's, less the 0.02 eV that the coupling takes from the gap in r²SCAN on this structure.", "The remaining notes are on the crystal's structure and ground state.", "Its volume ends 7% smaller than in the measured structure from which it began. The calculation leaves out thermal and zero-point expansion."]}, "run_times": {"this_property": ["HSE06 single point with band energies (74 atoms, 12 k-points, bands at 6 k-points): 42 s on 32 vCPUs (Intel Xeon).", "r²SCAN single point, 2 runs (74 atoms): 11 s (18 k-points) and 21 s (60 k-points) on 16 vCPUs (AMD EPYC).", "r²SCAN single point with band energies, 3 runs (74 atoms, 18 k-points): from 15 s (bands at 24 k-points) to 27 s (bands at 62 k-points) on 16 vCPUs, summing to 62 s.", "r²SCAN+SOC single point with band energies (74 atoms, 18 k-points, with a search for the band edges over many further k-points): 38 s on 16 vCPUs (AMD EPYC).", "Together these used 58 vCPU-minutes.", "Of these, the runs added for a study of the band edges with spin–orbit coupling (methods run: r²SCAN, r²SCAN+SOC) used 35 vCPU-minutes.", "A calculation may also rest on runs that weren't added for it."]}}